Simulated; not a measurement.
{"formula": "BaSiF6", "space_group": "Fm-3m", "property": "infrared spectrum", "method": {"name": "r²SCAN, from the harmonic vibrations at Γ and the Born charges", "program": "dft", "known_error": "In our tests of r²SCAN on 200 measured infrared and Raman lines of 41 crystals, half of the frequencies were within 1.6% and nine in ten within 7%, soft ones worst, but no intensity was compared with a measurement."}, "notes": ["By symmetry, the optical modes are A1g + Eg + T2g, seen in Raman spectra alone; 3T1u, seen in infrared spectra alone; and T1g + T2u, seen in neither.", "Only a few kinds of bond are examined in naming a mode's motion, so it may also stretch others.", "The lines are at their harmonic, transverse frequencies, and a negative one is imaginary. Stability away from Γ wasn't calculated. Intensities are areas, averaged over directions and for a mole of the formula as it's written. A relative one has the largest as 100, and is null where symmetry forbids the line. Only the main shares of the kinetic energy are given.", "The remaining notes are on the crystal's structure and ground state.", "The gap of a halide in r²SCAN is typically 25 to 35% too narrow, by our tests."], "caution": "Some of these results are doubtful; see the notes after them.", "structure": {"cell": {"a": 8.567}, "sites": [["Ba", "4a", 0, 0, 0], ["Si", "4b", 0.5, 0.5, 0.5], ["F", "24e", 0.3023, 0, 0]], "relaxed_in": "r²SCAN", "starting_structure": "a calculated one from the Alexandria database"}, "values": {"infrared_active_lines": 3, "strongest_line_cm-1": null, "as_calculated_for_the_unstable_structure": {"strongest_line_cm-1": 706, "its_intensity_km_per_mol": 2391, "total_intensity_km_per_mol": 2817, "highest_polar_longitudinal_frequency_cm-1": 808, "lines": [{"frequency_cm-1": -31, "symmetry": "T1g", "relative_intensity": null, "raman_active": false, "kinetic_energy": "F 100%", "motion": "turns SiF₆ groups"}, {"frequency_cm-1": 134, "symmetry": "T1u", "relative_intensity": 15, "raman_active": false, "kinetic_energy": "Ba 50%, F 45%"}, {"frequency_cm-1": 242, "symmetry": "T2u", "relative_intensity": null, "raman_active": false, "kinetic_energy": "F 100%", "motion": "bends SiF₆ groups"}, {"frequency_cm-1": 379, "symmetry": "T2g", "relative_intensity": null, "raman_active": true, "kinetic_energy": "F 100%", "motion": "bends SiF₆ groups"}, {"frequency_cm-1": 479, "symmetry": "T1u", "relative_intensity": 3, "raman_active": false, "kinetic_energy": "F 75%, Si 24%", "motion": "bends SiF₆ groups"}, {"frequency_cm-1": 486, "symmetry": "Eg", "relative_intensity": null, "raman_active": true, "kinetic_energy": "F 100%", "motion": "stretches Si–F antisymmetrically"}, {"frequency_cm-1": 686, "symmetry": "A1g", "relative_intensity": null, "raman_active": true, "kinetic_energy": "F 100%", "motion": "stretches Si–F symmetrically"}, {"frequency_cm-1": 706, "symmetry": "T1u", "relative_intensity": 100, "raman_active": false, "kinetic_energy": "Si 61%, F 39%", "motion": "stretches Si–F antisymmetrically"}]}}, "ground_state": {"method": "r²SCAN", "program": "dft", "energy_above_hull_meV_per_atom": 85, "magnetic_order": "none"}, "notes_on_the_results": {"notes": ["No line or strength counts as a value, since the structure is unstable.", "The Born charges, as means over directions and each element's atoms, are 2.55 for Ba, 3.70 for Si and −1.04 for F. A line's dipole needn't follow from the mean Born charges, since their principal values run from −1.78 to −0.67 for F. A flat surface's strongest phonon polariton, at which the permittivity is −1, lies at 771 cm⁻¹.", "An imaginary frequency means that in r²SCAN the crystal would distort along that vibration. Moving the atoms along the vibration at 31i cm⁻¹ would lower the space group to I4/m, R-3 or C2/m, or further, depending on how its components are combined.", "The remaining notes are on the crystal's structure and ground state.", "The crystal lies 85 meV per atom above another structure of this formula, a measured one (COD 1530106) in space group R-3m."]}, "run_times": {"this_property": ["r²SCAN DFPT Γ-point phonons, permittivity and Born charges with their ground state (8 atoms, 4×4×4 k-mesh, further k-points of its own for the field's response): 43 s on 4 vCPUs (Intel Xeon)."]}}